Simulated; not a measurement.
{"formula": "TlBCl4", "space_group": "P-42_1c", "property": "band gap", "method": {"name": "HSE06, without phonons or spin–orbit coupling, but for the values that name the coupling", "program": "dft", "known_error": "In our tests on ten halides of Tl or Pb, HSE06 without spin–orbit coupling missed the measured gap by 0.3 eV on average, either way."}, "notes": ["HSE06's band edges were sought on its k-mesh, at points where the ground state's bands lie at or near their edges, and where its own levels pointed to a narrower gap. So a place that symmetry doesn't fix is usually taken from those bands, and is only rough.", "The change that spin–orbit coupling makes to the gap is from HSE06 made self-consistent with it.", "In our tests on five halides of Tl or Pb, HSE06's gap with the coupling was 0.4 to 1.0 eV narrower than the measured one.", "Coordinates of k are in the reciprocal axes of the conventional cell."], "caution": "The crystal's structure or ground state is in some doubt; see the notes after the results.", "structure": {"cell": {"a": 6.261, "c": 8.007}, "sites": [["Tl", "2a", 0, 0, 0], ["B", "2b", 0, 0, 0.5], ["Cl", "8e", 0.081, 0.2287, 0.366]], "relaxed_in": "r²SCAN+rVV10", "starting_structure": "a calculated one, made by putting other elements into a structure from the Materials Project or the Crystallography Open Database and relaxing it with the learned potential PET-OMat"}, "values": {"band_gap_eV": 5.77, "gap_type": "direct", "valence_top_at": "near k = (0.45, 0, 0.5)", "conduction_bottom_at": "near k = (0.45, 0, 0.5)", "least_direct_gap_eV": 5.77, "band_gap_with_spin_orbit_eV": 5.29, "gap_type_with_spin_orbit": "indirect, but nearly direct", "least_direct_gap_with_spin_orbit_eV": 5.31}, "ground_state": {"method": "r²SCAN+rVV10", "program": "dft", "energy_above_hull_meV_per_atom": 11, "band_gap_eV": 5.05, "band_gap_with_spin_orbit_eV": 4.55, "magnetic_order": "none"}, "notes_on_the_results": {"notes": ["The remaining notes are on the crystal's structure and ground state.", "The crystal lies 11 meV per atom above another structure of this formula, one built by analogy with a form of TlAlBr₄, in space group P2/c."]}, "run_times": {"this_property": ["HSE06 single point with band energies, 2 runs (12 atoms): 16 s (18 k-points, bands at 4 k-points) and 20 s (3×3×3 k-mesh, bands at 6 k-points) on 16 vCPUs (Intel Xeon).", "HSE06+SOC single point with band energies (12 atoms, 18 k-points, bands at 4 k-points): 1.9 min on 16 vCPUs (Intel Xeon).", "Together these used 39 vCPU-minutes."]}}